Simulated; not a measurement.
{"material": "ErAs on O-terminated diamond(111)", "family": "contacts to diamond", "design": {"semiconductor": "diamond", "face": "(111)", "contact": "ErAs", "termination": "O"}, "name": "ErAs on O-terminated diamond(111)", "semiconductor": "diamond", "semiconductor_face": "(111)", "contact": "ErAs", "contact_structure": "rock salt", "contact_space_group": "Fm-3m", "spin": "none, so any magnetic order is left out", "terminating_element": "O", "segregated_element": null, "method": "Periodic cells of alternating semiconductor and contact, each with two interfaces and its own orientation of the contact, which takes the strain. The learned potential PET-MAD chose each cell's endings and arrangement. Our DFT code then relaxed all but the semiconductor's middle in r²SCAN (PAW, 480 eV). A barrier joins r²SCAN's Fermi level to the bulk's HSE06 band edges through the electrostatic potential in that middle, with spin–orbit coupling in the valence edge. It and the interface energy are means of the cell's two interfaces. The interface energy is against the bulk semiconductor and the strained contact, whose strain energy is the learned potential's, at the chemical potentials given, which are in the middle of any range that is left free, and against the pure element for any added atoms. That with no reservoir has each cell at the potentials that favour it least, of those that the two crystals allow. A relaxation has settled once its forces are under 0.12 eV/Å and the next step promises under 0.03 eV, or once they are under 0.35 eV/Å and two steps have gained under 0.03 eV.", "check_against_measurements": {"summary": "This method failed its comparison with measurements on such contacts. Against published hole barriers of 38 contacts on bare or terminated diamond, it was 0.62 eV off (root mean square), and 0.31 eV too high on average. The difference between two contacts or terminations was 0.66 eV off, which ties with the 0.67 eV of predicting none. Compounds and interface energies are unchecked. That comparison came before terminated faces were made to keep their order, and a rerun of most of those cases was no better. The calculated gap is 5.30 eV, against a measured 5.47 (as quoted by Baumann and Nemanich, Journal of Applied Physics 83, 2072, 1998). So these values are this method's, and aren't known to be a real contact's.", "properties": {}}, "known_limit": "Where our DFT code holds a lanthanide's 4f shell in the core, it uses pslibrary's PAW files with an added f projector. That projector was set by agreement with VASP, so a repeat in VASP isn't wholly independent.", "notes": ["the interface energy includes the added atoms' binding, against their own gas or crystal, so it can be negative", "arsenic's chemical potential is against its layers as r²SCAN relaxed them, which lie much further apart than in grey arsenic", "the 4f electrons of Er are held in the core, as for a trivalent atom", "every interface is clean and at 0 K; the search lets the outer 3 to 4 Å of each crystal mix, which for a reactive metal can take up most or all of the contact, as that may be only 11 Å thick", "the search is short and can miss the lowest arrangement, and the barriers have no image lowering or band bending", "the k-mesh is shifted to leave out the zone's centre, so states at a band's very edge aren't sampled; a negative barrier means that the Fermi level lies in the band, and its size is rough", "VASP supplied the band edges' small steps from the k-mesh to the true extrema, and the spin–orbit shift", "the learned potential was given Y in place of Er", "each face has one terminating atom for each of its outer atoms, and the search favoured arrangements that keep that layer on it under the contact"], "electron_barrier_eV": 4.22, "hole_barrier_eV": 1.07, "hse06_band_gap_eV": 5.3, "interface_energy_J_per_m2": -5.22, "interface_energy_with_no_reservoir_J_per_m2": -4.1, "values_are": "means over the cells", "cells_without_a_result": 0, "barrier_standard_error_eV": 0.37, "barrier_standard_error_is": "from the 0.52 eV by which such a contact's cells usually scatter", "chemical_potentials_against_the_elements_eV": {"C": 0.0, "Er": -1.8, "As": -1.8}, "cells": [{"contact_face": "(111)", "contact_strains_percent": [-5.3, -5.3], "area_angstrom2": 38.4, "formula": "C154As12Er15O14", "electron_barrier_eV": 4.22, "hole_barrier_eV": 1.08, "interface_energy_J_per_m2": -5.22, "k_mesh": [6, 6, 1], "largest_force_eV_per_angstrom": 0.281, "relaxation_settled": true, "thickest_mixed_layer_angstrom": 0.0, "contact_atoms": 27, "contact_atoms_over_3.6_angstrom_from_the_semiconductors": 21, "structure_from_the_learned_potential": {"lattice_angstrom": [[-1.259, 6.541, 0.0], [-5.035, -4.361, 0.0], [1.233, 3.603, 41.162]], "species": ["As", "As", "As", "Er", "Er", "Er", "O", "O", "O", "O", "O", "O", "O", "C", "C", "C", "C", "C", "C", "C", "C", "C", "C", "C", "C", "C", "C", "C", "C", "C", "C", "C", "C", "C", "C", "C", "C", "C", "C", "C", "C", "C", "C", "C", "C", "C", "C", "C", "C", "C", "C", "C", "C", "C", "C", "C", "C", "C", "C", "C", "C", "C", "C", "C", "C", "C", "C", "C", "C", "C", "C", "C", "C", "C", "C", "C", "C", "C", "C", "C", "C", "C", "C", "C", "C", "C", "C", "C", "C", "C", "C", "C", "C", "C", "C", "C", "C", "C", "C", "C", "C", "C", "C", "C", "C", "C", "C", "C", "C", "C", "C", "C", "C", "C", "C", "C", "C", "C", "C", "C", "C", "C", "C", "C", "C", "C", "C", "C", "C", "C", "C", "C", "C", "C", "C", "C", "C", "C", "C", "C", "C", "C", "C", "C", "C", "C", "C", "C", "C", "C", "C", "C", "C", "C", "C", "C", "C", "C", "C", "C", "C", "C", "C", "C", "C", "C", "C", "O", "O", "O", "O", "O", "O", "O", "Er", "Er", "Er", "As", "As", "As", "Er", "Er", "Er", "As", "As", "As", "Er", "Er", "Er", "As", "As", "As", "Er", "Er", "Er"], "cartesian_positions_angstrom": [[-5.024, -4.326, -15.342], [-2.504, 2.938, -15.349], [-3.765, -0.698, -15.206], [-4.548, 3.432, -13.355], [-1.06, 4.468, -13.352], [-1.927, 0.908, -13.352], [-6.293, 2.185, -12.098], [-2.619, 4.342, -11.954], [-3.711, 2.106, -11.958], [-1.225, 2.289, -11.947], [-3.856, -2.076, -11.804], [-2.562, -0.104, -11.806], [-4.912, 0.017, -11.804], [-6.296, 2.189, -10.657], [-2.545, 4.361, -10.576], [-3.758, 2.165, -10.58], [-1.25, 2.219, -10.573], [-3.794, -2.155, -10.484], [-5.011, 0.009, -10.484], [-2.525, -0.02, -10.484], [-1.246, 0.739, -10.055], [-1.267, 5.106, -10.054], [-5.041, 2.9, -10.055], [-2.52, 2.915, -10.03], [-3.769, 0.734, -9.958], [-5.041, -1.442, -9.956], [-2.52, -1.458, -9.958], [-1.249, 0.736, -8.5], [-1.27, 5.1, -8.497], [-5.042, 2.898, -8.5], [-2.52, 2.915, -8.485], [-3.772, 0.736, -8.452], [-5.041, -1.45, -8.454], [-2.51, -1.457, -8.453], [-1.263, 3.644, -7.962], [-2.509, 1.462, -7.962], [-3.784, 3.628, -7.961], [-5.044, 1.458, -7.96], [-1.254, -0.713, -7.956], [-5.036, -2.911, -7.958], [-3.775, -0.724, -7.94], [-1.262, 3.641, -6.422], [-2.517, 1.46, -6.422], [-3.776, 3.63, -6.423], [-5.04, 1.457, -6.423], [-5.036, -2.905, -6.418], [-1.259, -0.725, -6.418], [-3.776, -0.723, -6.411], [-2.518, 4.362, -5.905], [-1.26, 6.544, -5.905], [-5.037, 0.006, -5.904], [-3.779, 2.182, -5.904], [-3.775, -2.18, -5.902], [-1.264, 2.185, -5.908], [-2.515, 0.007, -5.906], [-0.005, 0.004, -4.365], [-3.777, 2.181, -4.363], [-5.036, 0.004, -4.364], [-2.518, 4.361, -4.364], [-3.776, -2.182, -4.361], [-1.257, 2.185, -4.367], [-2.517, 0.003, -4.365], [-5.035, -1.45, -3.849], [-1.259, 5.092, -3.849], [-3.776, 0.73, -3.85], [-5.037, 2.905, -3.848], [-1.262, 0.732, -3.85], [-2.518, 2.907, -3.851], [-2.518, -1.451, -3.85], [-5.036, -1.454, -2.313], [-1.259, 5.088, -2.313], [-3.777, 0.727, -2.313], [-5.036, 2.907, -2.313], [-1.259, 0.727, -2.313], [-2.518, 2.907, -2.313], [-2.518, -1.454, -2.313], [-3.777, -0.727, -1.799], [-5.036, 1.454, -1.799], [-2.518, 1.454, -1.799], [-3.777, 3.634, -1.799], [-5.036, -2.907, -1.799], [-1.259, 3.634, -1.799], [-1.259, -0.727, -1.799], [-3.777, -0.727, -0.257], [-5.036, 1.454, -0.257], [-2.518, 1.454, -0.257], [-3.777, 3.634, -0.257], [-5.036, -2.907, -0.257], [-1.259, 3.634, -0.257], [-1.259, -0.727, -0.257], [-2.518, 0.0, 0.257], [-3.777, 2.18, 0.257], [-1.259, 2.18, 0.257], [-2.518, 4.361, 0.257], [-3.777, -2.18, 0.257], [-5.036, 0.0, 0.257], [-1.259, 6.541, 0.257], [-2.518, 0.0, 1.799], [-3.777, 2.18, 1.799], [-1.259, 2.18, 1.799], [-2.518, 4.361, 1.799], [-3.777, -2.18, 1.799], [-5.036, 0.0, 1.799], [-1.259, 6.541, 1.799], [-1.259, 0.727, 2.313], [-2.518, 2.907, 2.313], [-5.036, -1.454, 2.313], [-1.259, 5.088, 2.313], [-2.518, -1.454, 2.313], [-3.777, 0.727, 2.313], [-5.036, 2.907, 2.313], [-1.26, 0.729, 3.851], [-2.517, 2.907, 3.851], [-5.031, -1.451, 3.849], [-1.256, 5.088, 3.85], [-2.517, -1.453, 3.848], [-3.773, 0.727, 3.849], [-5.034, 2.909, 3.85], [-3.772, -0.724, 4.362], [-5.032, 1.454, 4.358], [-1.258, 3.634, 4.363], [-1.258, -0.728, 4.359], [-5.035, -2.905, 4.364], [-2.518, 1.454, 4.367], [-3.777, 3.635, 4.363], [-3.777, -0.725, 5.901], [-5.032, 1.455, 5.9], [-5.03, -2.902, 5.903], [-1.258, -0.728, 5.898], [-1.263, 3.637, 5.903], [-3.777, 3.634, 5.905], [-2.513, 1.455, 5.908], [-6.294, 2.183, 6.409], [-2.516, -0.004, 6.417], [-5.036, 0.0, 6.414], [-3.776, -2.174, 6.419], [-1.252, 2.188, 6.414], [-2.524, 4.361, 6.421], [-3.771, 2.178, 6.418], [0.005, 0.003, 7.938], [-2.525, -0.004, 7.958], [-5.026, -0.0, 7.954], [-3.775, -2.176, 7.954], [-1.257, 2.19, 7.952], [-2.526, 4.354, 7.96], [-3.761, 2.173, 7.956], [-1.262, 0.735, 8.449], [-1.262, 5.082, 8.447], [-5.019, 2.907, 8.449], [-2.514, 2.905, 8.489], [-5.031, -1.444, 8.485], [-3.768, 0.72, 8.498], [-2.529, -1.459, 8.488], [-1.266, 5.089, 9.953], [-1.256, 0.739, 9.955], [-5.026, 2.901, 9.956], [-2.512, 2.911, 10.032], [-5.028, -1.438, 10.044], [-2.528, -1.457, 10.044], [-3.766, 0.718, 10.053], [-1.251, -0.7, 10.474], [-5.017, -2.924, 10.477], [-5.062, 1.449, 10.483], [-1.273, 3.661, 10.572], [-2.487, 1.463, 10.576], [-3.783, 3.607, 10.572], [-3.773, -0.73, 10.646], [-1.207, -0.608, 11.795], [-5.156, 1.428, 11.803], [-4.951, -3.002, 11.799], [-2.41, 1.469, 11.953], [-1.315, 3.712, 11.947], [-3.81, 3.534, 11.949], [-3.772, -0.729, 12.091], [-5.505, -1.95, 13.347], [-1.857, -1.599, 13.343], [-3.975, 1.395, 13.348], [-5.043, -4.357, 15.204], [-2.523, 2.917, 15.341], [-3.783, -0.72, 15.337], [-3.395, -2.925, 17.022], [-2.069, 0.718, 17.021], [-5.884, 0.044, 17.024], [-1.696, -1.46, 18.82], [-5.47, -2.162, 18.82], [-4.19, 1.457, 18.821], [-5.046, -4.358, 20.57], [-3.787, -0.724, 20.578], [-2.528, 2.911, 20.587], [-3.383, -2.904, 22.336], [-2.103, 0.715, 22.336], [-5.877, 0.015, 22.337], [-1.687, -1.492, 24.135], [-5.502, -2.163, 24.134], [-4.175, 1.478, 24.132]]}, "structure_relaxed_in_r2scan": {"lattice_angstrom": [[-1.259, 6.541, 0.0], [-5.035, -4.361, 0.0], [1.257, 3.615, 40.929]], "species": ["As", "As", "As", "Er", "Er", "Er", "O", "O", "O", "O", "O", "O", "O", "C", "C", "C", "C", "C", "C", "C", "C", "C", "C", "C", "C", "C", "C", "C", "C", "C", "C", "C", "C", "C", "C", "C", "C", "C", "C", "C", "C", "C", "C", "C", "C", "C", "C", "C", "C", "C", "C", "C", "C", "C", "C", "C", "C", "C", "C", "C", "C", "C", "C", "C", "C", "C", "C", "C", "C", "C", "C", "C", "C", "C", "C", "C", "C", "C", "C", "C", "C", "C", "C", "C", "C", "C", "C", "C", "C", "C", "C", "C", "C", "C", "C", "C", "C", "C", "C", "C", "C", "C", "C", "C", "C", "C", "C", "C", "C", "C", "C", "C", "C", "C", "C", "C", "C", "C", "C", "C", "C", "C", "C", "C", "C", "C", "C", "C", "C", "C", "C", "C", "C", "C", "C", "C", "C", "C", "C", "C", "C", "C", "C", "C", "C", "C", "C", "C", "C", "C", "C", "C", "C", "C", "C", "C", "C", "C", "C", "C", "C", "C", "C", "C", "C", "C", "C", "O", "O", "O", "O", "O", "O", "O", "Er", "Er", "Er", "As", "As", "As", "Er", "Er", "Er", "As", "As", "As", "Er", "Er", "Er", "As", "As", "As", "Er", "Er", "Er"], "cartesian_positions_angstrom": [[-5.024, -4.342, -15.331], [-2.502, 2.93, -15.334], [-3.768, -0.712, -15.148], [-4.537, 3.38, -13.384], [-1.099, 4.473, -13.383], [-1.898, 0.921, -13.38], [-6.296, 2.178, -12.08], [-2.615, 4.333, -11.955], [-3.722, 2.099, -11.955], [-1.22, 2.266, -11.948], [-3.848, -2.104, -11.829], [-2.556, -0.096, -11.83], [-4.937, 0.006, -11.827], [-6.29, 2.168, -10.656], [-2.535, 4.346, -10.588], [-3.754, 2.153, -10.587], [-1.242, 2.194, -10.586], [-3.788, -2.179, -10.518], [-5.01, -0.007, -10.514], [-2.516, -0.031, -10.516], [-1.242, 0.729, -10.052], [-1.268, 5.095, -10.052], [-5.041, 2.89, -10.054], [-2.516, 2.906, -10.037], [-3.771, 0.728, -9.976], [-5.039, -1.453, -9.97], [-2.519, -1.465, -9.975], [-1.252, 0.721, -8.499], [-1.268, 5.089, -8.499], [-5.036, 2.898, -8.5], [-2.517, 2.903, -8.493], [-3.772, 0.729, -8.464], [-5.04, -1.455, -8.46], [-2.514, -1.46, -8.465], [-1.264, 3.636, -7.965], [-2.51, 1.452, -7.966], [-3.776, 3.629, -7.967], [-5.042, 1.454, -7.972], [-1.254, -0.729, -7.962], [-5.036, -2.915, -7.968], [-3.774, -0.727, -7.948], [-1.257, 3.639, -6.424], [-2.516, 1.452, -6.425], [-3.782, 3.625, -6.425], [-5.04, 1.454, -6.429], [-5.032, -2.908, -6.427], [-1.258, -0.725, -6.421], [-3.779, -0.729, -6.417], [-2.52, 4.357, -5.915], [-1.259, 6.544, -5.909], [-5.033, 0.004, -5.909], [-3.778, 2.176, -5.907], [-3.775, -2.182, -5.905], [-1.258, 2.181, -5.914], [-2.519, -0.002, -5.908], [-0.002, -0.0, -4.368], [-3.778, 2.178, -4.365], [-5.034, -0.0, -4.37], [-2.52, 4.362, -4.372], [-3.776, -2.181, -4.365], [-1.26, 2.186, -4.37], [-2.518, -0.0, -4.367], [-5.034, -1.453, -3.855], [-1.257, 5.085, -3.856], [-3.776, 0.724, -3.853], [-5.037, 2.907, -3.854], [-1.26, 0.73, -3.855], [-2.52, 2.909, -3.854], [-2.518, -1.454, -3.855], [-5.036, -1.454, -2.313], [-1.259, 5.088, -2.313], [-3.777, 0.727, -2.313], [-5.036, 2.907, -2.313], [-1.259, 0.727, -2.313], [-2.518, 2.907, -2.313], [-2.518, -1.454, -2.313], [-3.777, -0.727, -1.799], [-5.036, 1.454, -1.799], [-2.518, 1.454, -1.799], [-3.777, 3.634, -1.799], [-5.036, -2.907, -1.799], [-1.259, 3.634, -1.799], [-1.259, -0.727, -1.799], [-3.777, -0.727, -0.257], [-5.036, 1.454, -0.257], [-2.518, 1.454, -0.257], [-3.777, 3.634, -0.257], [-5.036, -2.907, -0.257], [-1.259, 3.634, -0.257], [-1.259, -0.727, -0.257], [-2.518, 0.0, 0.257], [-3.777, 2.18, 0.257], [-1.259, 2.18, 0.257], [-2.518, 4.361, 0.257], [-3.777, -2.18, 0.257], [-5.036, 0.0, 0.257], [-1.259, 6.541, 0.257], [-2.518, 0.0, 1.799], [-3.777, 2.18, 1.799], [-1.259, 2.18, 1.799], [-2.518, 4.361, 1.799], [-3.777, -2.18, 1.799], [-5.036, 0.0, 1.799], [-1.259, 6.541, 1.799], [-1.259, 0.727, 2.313], [-2.518, 2.907, 2.313], [-5.036, -1.454, 2.313], [-1.259, 5.088, 2.313], [-2.518, -1.454, 2.313], [-3.777, 0.727, 2.313], [-5.036, 2.907, 2.313], [-1.258, 0.728, 3.856], [-2.517, 2.906, 3.854], [-5.034, -1.452, 3.855], [-1.26, 5.088, 3.854], [-2.518, -1.452, 3.852], [-3.776, 0.728, 3.851], [-5.037, 2.908, 3.856], [-3.774, -0.724, 4.368], [-5.034, 1.452, 4.365], [-1.259, 3.635, 4.367], [-1.26, -0.727, 4.368], [-5.035, -2.904, 4.369], [-2.517, 1.453, 4.369], [-3.776, 3.635, 4.365], [-3.778, -0.726, 5.91], [-5.04, 1.458, 5.906], [-5.033, -2.904, 5.908], [-1.256, -0.723, 5.909], [-1.261, 3.636, 5.91], [-3.777, 3.635, 5.908], [-2.516, 1.455, 5.911], [-6.294, 2.186, 6.419], [-2.516, -0.002, 6.424], [-5.034, 0.005, 6.423], [-3.777, -2.177, 6.426], [-1.254, 2.183, 6.421], [-2.522, 4.364, 6.427], [-3.776, 2.177, 6.423], [-0.0, 0.004, 7.948], [-2.526, -0.0, 7.965], [-5.032, 0.002, 7.965], [-3.778, -2.174, 7.968], [-1.262, 2.188, 7.961], [-2.519, 4.364, 7.968], [-3.77, 2.178, 7.965], [-1.263, 0.734, 8.461], [-1.26, 5.09, 8.465], [-5.029, 2.908, 8.462], [-2.517, 2.914, 8.495], [-5.038, -1.442, 8.496], [-3.772, 0.725, 8.501], [-2.524, -1.453, 8.497], [-1.264, 5.092, 9.974], [-1.26, 0.736, 9.972], [-5.029, 2.902, 9.972], [-2.518, 2.911, 10.038], [-5.03, -1.437, 10.051], [-2.533, -1.454, 10.05], [-3.766, 0.724, 10.054], [-1.26, -0.696, 10.517], [-5.024, -2.911, 10.514], [-5.062, 1.458, 10.519], [-1.28, 3.668, 10.584], [-2.499, 1.47, 10.589], [-3.793, 3.622, 10.585], [-3.781, -0.713, 10.652], [-1.216, -0.625, 11.83], [-5.139, 1.442, 11.831], [-4.971, -2.985, 11.827], [-2.421, 1.477, 11.955], [-1.309, 3.724, 11.95], [-3.813, 3.549, 11.95], [-3.776, -0.718, 12.078], [-5.526, -1.91, 13.378], [-1.89, -1.63, 13.378], [-3.936, 1.372, 13.383], [-5.046, -4.352, 15.15], [-2.529, 2.91, 15.334], [-3.79, -0.718, 15.332], [-3.396, -2.926, 16.97], [-2.067, 0.716, 16.968], [-5.886, 0.046, 16.97], [-1.695, -1.46, 18.733], [-5.468, -2.161, 18.733], [-4.186, 1.457, 18.735], [-5.037, -4.357, 20.456], [-3.778, -0.723, 20.467], [-2.519, 2.911, 20.478], [-3.37, -2.903, 22.197], [-2.087, 0.714, 22.198], [-5.862, 0.014, 22.199], [-1.67, -1.492, 23.963], [-5.49, -2.162, 23.965], [-4.159, 1.479, 23.96]]}}, {"contact_face": "(111)", "contact_strains_percent": [-5.3, -5.3], "area_angstrom2": 38.4, "formula": "C154As12Er15O14", "electron_barrier_eV": 4.22, "hole_barrier_eV": 1.07, "interface_energy_J_per_m2": -5.22, "k_mesh": [6, 6, 1], "largest_force_eV_per_angstrom": 0.214, "relaxation_settled": true, "thickest_mixed_layer_angstrom": 0.0, "contact_atoms": 27, "contact_atoms_over_3.6_angstrom_from_the_semiconductors": 21, "structure_from_the_learned_potential": {"lattice_angstrom": [[-1.259, 6.541, 0.0], [-5.035, -4.361, 0.0], [1.272, 0.869, 41.172]], "species": ["As", "As", "As", "Er", "Er", "Er", "O", "O", "O", "O", "O", "O", "O", "C", "C", "C", "C", "C", "C", "C", "C", "C", "C", "C", "C", "C", "C", "C", "C", "C", "C", "C", "C", "C", "C", "C", "C", "C", "C", "C", "C", "C", "C", "C", "C", "C", "C", "C", "C", "C", "C", "C", "C", "C", "C", "C", "C", "C", "C", "C", "C", "C", "C", "C", "C", "C", "C", "C", "C", "C", "C", "C", "C", "C", "C", "C", "C", "C", "C", "C", "C", "C", "C", "C", "C", "C", "C", "C", "C", "C", "C", "C", "C", "C", "C", "C", "C", "C", "C", "C", "C", "C", "C", "C", "C", "C", "C", "C", "C", "C", "C", "C", "C", "C", "C", "C", "C", "C", "C", "C", "C", "C", "C", "C", "C", "C", "C", "C", "C", "C", "C", "C", "C", "C", "C", "C", "C", "C", "C", "C", "C", "C", "C", "C", "C", "C", "C", "C", "C", "C", "C", "C", "C", "C", "C", "C", "C", "C", "C", "C", "C", "C", "C", "C", "C", "C", "C", "O", "O", "O", "O", "O", "O", "O", "Er", "Er", "Er", "As", "As", "As", "Er", "Er", "Er", "As", "As", "As", "Er", "Er", "Er", "As", "As", "As", "Er", "Er", "Er"], "cartesian_positions_angstrom": [[-5.132, -3.013, -15.354], [-2.605, 4.23, -15.336], [-3.849, 0.614, -15.222], [-4.371, 3.008, -13.366], [-1.519, -0.204, -13.361], [-5.657, -0.937, -13.356], [-2.512, 4.356, -12.062], [-3.83, -2.126, -11.98], [-6.227, 2.203, -11.975], [-1.276, 2.089, -11.937], [-4.989, 0.113, -11.828], [-2.646, 0.006, -11.796], [-3.684, 2.094, -11.796], [-2.519, 4.364, -10.639], [-3.788, -2.162, -10.597], [-6.279, 2.188, -10.591], [-1.267, 2.16, -10.573], [-5.03, 0.023, -10.503], [-2.543, 0.004, -10.48], [-3.756, 2.164, -10.479], [-1.272, 5.094, -10.043], [-2.518, -1.461, -10.033], [-5.038, 2.914, -10.026], [-5.038, -1.455, -10.022], [-1.254, 0.728, -10.014], [-2.506, 2.919, -10.025], [-3.782, 0.727, -9.919], [-1.266, 5.096, -8.495], [-2.515, -1.464, -8.488], [-5.039, 2.916, -8.481], [-5.032, -1.458, -8.482], [-1.251, 0.732, -8.481], [-2.509, 2.918, -8.485], [-3.779, 0.722, -8.434], [-1.255, 3.639, -7.966], [-3.774, 3.637, -7.964], [-1.259, -0.724, -7.966], [-5.035, -2.905, -7.953], [-2.514, 1.458, -7.955], [-5.04, 1.458, -7.952], [-3.774, -0.736, -7.949], [-3.776, 3.632, -6.422], [-1.258, 3.638, -6.418], [-2.513, 1.458, -6.421], [-1.257, -0.729, -6.42], [-5.033, -2.912, -6.415], [-5.039, 1.458, -6.414], [-3.777, -0.738, -6.414], [-2.516, -0.001, -5.906], [-5.034, -0.0, -5.906], [-3.774, 2.183, -5.908], [-1.256, 2.181, -5.906], [-3.775, -2.188, -5.898], [-2.52, 4.36, -5.906], [-0.0, -0.002, -5.899], [-5.038, -0.002, -4.367], [-1.258, 2.182, -4.364], [0.002, -0.002, -4.363], [-3.776, 2.181, -4.371], [-3.774, -2.186, -4.364], [-2.519, -0.005, -4.363], [-2.522, 4.36, -4.366], [-5.03, -1.456, -3.854], [-1.26, 5.086, -3.852], [-3.778, 0.728, -3.855], [-5.033, 2.906, -3.854], [-1.258, 0.723, -3.853], [-2.52, 2.906, -3.851], [-2.523, -1.456, -3.851], [-5.036, -1.454, -2.313], [-1.259, 5.088, -2.313], [-3.777, 0.727, -2.313], [-5.036, 2.907, -2.313], [-1.259, 0.727, -2.313], [-2.518, 2.907, -2.313], [-2.518, -1.454, -2.313], [-3.777, -0.727, -1.799], [-5.036, 1.454, -1.799], [-2.518, 1.454, -1.799], [-3.777, 3.634, -1.799], [-5.036, -2.907, -1.799], [-1.259, 3.634, -1.799], [-1.259, -0.727, -1.799], [-3.777, -0.727, -0.257], [-5.036, 1.454, -0.257], [-2.518, 1.454, -0.257], [-3.777, 3.634, -0.257], [-5.036, -2.907, -0.257], [-1.259, 3.634, -0.257], [-1.259, -0.727, -0.257], [-2.518, 0.0, 0.257], [-3.777, 2.18, 0.257], [-1.259, 2.18, 0.257], [-2.518, 4.361, 0.257], [-3.777, -2.18, 0.257], [-5.036, 0.0, 0.257], [-1.259, 6.541, 0.257], [-2.518, 0.0, 1.799], [-3.777, 2.18, 1.799], [-1.259, 2.18, 1.799], [-2.518, 4.361, 1.799], [-3.777, -2.18, 1.799], [-5.036, 0.0, 1.799], [-1.259, 6.541, 1.799], [-1.259, 0.727, 2.313], [-2.518, 2.907, 2.313], [-5.036, -1.454, 2.313], [-1.259, 5.088, 2.313], [-2.518, -1.454, 2.313], [-3.777, 0.727, 2.313], [-5.036, 2.907, 2.313], [-1.256, 0.73, 3.852], [-2.518, 2.914, 3.853], [-5.04, -1.448, 3.855], [-1.259, 5.093, 3.852], [-2.518, -1.449, 3.855], [-3.778, 0.73, 3.853], [-5.032, 2.912, 3.854], [-5.035, -2.901, 4.367], [-3.778, -0.724, 4.368], [-5.037, 1.457, 4.366], [-3.776, 3.638, 4.37], [-1.26, 3.643, 4.37], [-1.257, -0.723, 4.364], [-2.516, 1.456, 4.366], [-3.778, -0.728, 5.906], [-5.033, -2.903, 5.906], [-3.781, 3.638, 5.904], [-5.035, 1.455, 5.904], [-1.262, 3.636, 5.908], [-1.26, -0.728, 5.905], [-2.518, 1.456, 5.908], [-3.777, 2.183, 6.419], [-5.032, 0.0, 6.419], [-3.775, -2.18, 6.423], [-2.525, 4.356, 6.422], [-5.034, -4.354, 6.415], [-1.261, 2.183, 6.422], [-2.518, 0.002, 6.425], [-5.034, -0.002, 7.956], [-5.039, -4.355, 7.95], [-2.529, 4.36, 7.956], [-3.779, -2.178, 7.961], [-3.782, 2.177, 7.963], [-1.262, 2.183, 7.968], [-2.52, -0.002, 7.97], [-1.264, 5.089, 8.44], [-5.033, -1.457, 8.485], [-2.526, -1.454, 8.49], [-5.037, 2.913, 8.483], [-2.533, 2.9, 8.488], [-1.262, 0.736, 8.488], [-3.768, 0.723, 8.487], [-1.264, 5.089, 9.922], [-5.041, -1.456, 10.019], [-2.525, -1.45, 10.026], [-5.034, 2.909, 10.027], [-3.767, 0.723, 10.028], [-2.534, 2.904, 10.034], [-1.263, 0.741, 10.035], [-5.046, 1.424, 10.486], [-1.28, 3.655, 10.484], [-1.238, -0.72, 10.492], [-3.805, -0.729, 10.577], [-3.772, 3.657, 10.588], [-5.026, -2.922, 10.589], [-2.519, 1.455, 10.633], [-5.078, 1.329, 11.807], [-1.338, 3.743, 11.804], [-1.138, -0.71, 11.814], [-3.871, -0.74, 11.95], [-3.755, 3.71, 11.968], [-4.988, -2.962, 11.973], [-2.525, 1.458, 12.063], [-2.348, -0.638, 13.353], [-4.534, 2.363, 13.362], [-0.856, 2.694, 13.361], [-1.324, 5.106, 15.218], [-2.59, 1.474, 15.338], [-3.84, -2.151, 15.348], [-0.483, 0.718, 17.027], [-2.976, 3.676, 17.029], [-4.295, 0.038, 17.033], [-4.678, 2.214, 18.826], [-0.904, 2.921, 18.826], [-2.176, -0.701, 18.826], [-2.586, 1.477, 20.589], [-3.845, -2.156, 20.584], [-1.327, 5.111, 20.58], [-0.477, 0.748, 22.343], [-3.013, 3.668, 22.342], [-4.271, 0.018, 22.344], [-4.656, 2.188, 24.146], [-0.938, 2.912, 24.13], [-2.168, -0.671, 24.139]]}, "structure_relaxed_in_r2scan": {"lattice_angstrom": [[-1.259, 6.541, 0.0], [-5.035, -4.361, 0.0], [1.286, 0.87, 40.929]], "species": ["As", "As", "As", "Er", "Er", "Er", "O", "O", "O", "O", "O", "O", "O", "C", "C", "C", "C", "C", "C", "C", "C", "C", "C", "C", "C", "C", "C", "C", "C", "C", "C", "C", "C", "C", "C", "C", "C", "C", "C", "C", "C", "C", "C", "C", "C", "C", "C", "C", "C", "C", "C", "C", "C", "C", "C", "C", "C", "C", "C", "C", "C", "C", "C", "C", "C", "C", "C", "C", "C", "C", "C", "C", "C", "C", "C", "C", "C", "C", "C", "C", "C", "C", "C", "C", "C", "C", "C", "C", "C", "C", "C", "C", "C", "C", "C", "C", "C", "C", "C", "C", "C", "C", "C", "C", "C", "C", "C", "C", "C", "C", "C", "C", "C", "C", "C", "C", "C", "C", "C", "C", "C", "C", "C", "C", "C", "C", "C", "C", "C", "C", "C", "C", "C", "C", "C", "C", "C", "C", "C", "C", "C", "C", "C", "C", "C", "C", "C", "C", "C", "C", "C", "C", "C", "C", "C", "C", "C", "C", "C", "C", "C", "C", "C", "C", "C", "C", "C", "O", "O", "O", "O", "O", "O", "O", "Er", "Er", "Er", "As", "As", "As", "Er", "Er", "Er", "As", "As", "As", "Er", "Er", "Er", "As", "As", "As", "Er", "Er", "Er"], "cartesian_positions_angstrom": [[-5.153, -3.008, -15.332], [-2.622, 4.238, -15.328], [-3.862, 0.626, -15.156], [-4.393, 3.053, -13.397], [-1.484, -0.231, -13.386], [-5.706, -0.948, -13.38], [-2.527, 4.352, -12.05], [-3.83, -2.129, -11.971], [-6.24, 2.204, -11.975], [-1.288, 2.096, -11.932], [-4.998, 0.085, -11.844], [-2.642, 0.001, -11.82], [-3.709, 2.093, -11.829], [-2.515, 4.352, -10.639], [-3.787, -2.174, -10.6], [-6.269, 2.177, -10.598], [-1.264, 2.147, -10.579], [-5.024, 0.008, -10.526], [-2.541, -0.007, -10.51], [-3.759, 2.157, -10.515], [-1.271, 5.093, -10.04], [-2.523, -1.463, -10.035], [-5.04, 2.913, -10.028], [-5.039, -1.457, -10.022], [-1.256, 0.72, -10.017], [-2.512, 2.914, -10.03], [-3.781, 0.728, -9.943], [-1.269, 5.088, -8.494], [-2.518, -1.466, -8.493], [-5.04, 2.91, -8.49], [-5.038, -1.456, -8.488], [-1.258, 0.724, -8.484], [-2.51, 2.916, -8.491], [-3.78, 0.725, -8.451], [-1.258, 3.637, -7.967], [-3.777, 3.632, -7.97], [-1.262, -0.73, -7.969], [-5.036, -2.906, -7.962], [-2.516, 1.462, -7.96], [-5.045, 1.457, -7.963], [-3.776, -0.734, -7.961], [-3.777, 3.634, -6.427], [-1.26, 3.636, -6.424], [-2.513, 1.456, -6.423], [-1.259, -0.731, -6.426], [-5.035, -2.909, -6.421], [-5.042, 1.455, -6.424], [-3.775, -0.734, -6.424], [-2.516, -0.002, -5.912], [-5.034, -0.001, -5.912], [-3.776, 2.181, -5.914], [-1.256, 2.18, -5.909], [-3.776, -2.182, -5.908], [-2.519, 4.36, -5.909], [-0.002, -0.001, -5.91], [-5.034, -0.0, -4.369], [-1.256, 2.18, -4.368], [-0.0, -0.0, -4.371], [-3.776, 2.178, -4.37], [-3.775, -2.184, -4.368], [-2.518, -0.002, -4.369], [-2.519, 4.358, -4.369], [-5.034, -1.455, -3.854], [-1.261, 5.086, -3.856], [-3.775, 0.725, -3.853], [-5.035, 2.904, -3.853], [-1.257, 0.726, -3.854], [-2.516, 2.906, -3.856], [-2.516, -1.456, -3.854], [-5.036, -1.454, -2.313], [-1.259, 5.088, -2.313], [-3.777, 0.727, -2.313], [-5.036, 2.907, -2.313], [-1.259, 0.727, -2.313], [-2.518, 2.907, -2.313], [-2.518, -1.454, -2.313], [-3.777, -0.727, -1.799], [-5.036, 1.454, -1.799], [-2.518, 1.454, -1.799], [-3.777, 3.634, -1.799], [-5.036, -2.907, -1.799], [-1.259, 3.634, -1.799], [-1.259, -0.727, -1.799], [-3.777, -0.727, -0.257], [-5.036, 1.454, -0.257], [-2.518, 1.454, -0.257], [-3.777, 3.634, -0.257], [-5.036, -2.907, -0.257], [-1.259, 3.634, -0.257], [-1.259, -0.727, -0.257], [-2.518, 0.0, 0.257], [-3.777, 2.18, 0.257], [-1.259, 2.18, 0.257], [-2.518, 4.361, 0.257], [-3.777, -2.18, 0.257], [-5.036, 0.0, 0.257], [-1.259, 6.541, 0.257], [-2.518, 0.0, 1.799], [-3.777, 2.18, 1.799], [-1.259, 2.18, 1.799], [-2.518, 4.361, 1.799], [-3.777, -2.18, 1.799], [-5.036, 0.0, 1.799], [-1.259, 6.541, 1.799], [-1.259, 0.727, 2.313], [-2.518, 2.907, 2.313], [-5.036, -1.454, 2.313], [-1.259, 5.088, 2.313], [-2.518, -1.454, 2.313], [-3.777, 0.727, 2.313], [-5.036, 2.907, 2.313], [-1.257, 0.729, 3.857], [-2.518, 2.91, 3.855], [-5.035, -1.452, 3.856], [-1.258, 5.09, 3.852], [-2.516, -1.449, 3.856], [-3.776, 0.731, 3.856], [-5.034, 2.911, 3.855], [-5.033, -2.905, 4.369], [-3.776, -0.723, 4.368], [-5.036, 1.456, 4.368], [-3.776, 3.638, 4.37], [-1.258, 3.638, 4.368], [-1.254, -0.726, 4.373], [-2.517, 1.456, 4.369], [-3.775, -0.727, 5.909], [-5.036, -2.905, 5.909], [-3.776, 3.634, 5.91], [-5.032, 1.457, 5.911], [-1.259, 3.634, 5.91], [-1.26, -0.726, 5.914], [-2.518, 1.452, 5.911], [-3.773, 2.182, 6.427], [-5.031, -0.0, 6.424], [-3.775, -2.181, 6.421], [-2.519, 4.359, 6.421], [-5.036, -4.356, 6.423], [-1.261, 2.181, 6.425], [-2.516, 0.0, 6.425], [-5.027, -0.002, 7.963], [-5.037, -4.354, 7.961], [-2.523, 4.356, 7.958], [-3.778, -2.181, 7.961], [-3.777, 2.177, 7.969], [-1.26, 2.18, 7.968], [-2.514, -0.001, 7.969], [-1.259, 5.089, 8.448], [-5.035, -1.457, 8.487], [-2.521, -1.454, 8.488], [-5.033, 2.911, 8.486], [-2.525, 2.901, 8.49], [-1.26, 0.737, 8.493], [-3.764, 0.725, 8.491], [-1.261, 5.089, 9.94], [-5.034, -1.458, 10.022], [-2.523, -1.45, 10.022], [-5.028, 2.911, 10.022], [-3.766, 0.724, 10.033], [-2.527, 2.903, 10.033], [-1.256, 0.74, 10.036], [-5.05, 1.443, 10.513], [-1.277, 3.663, 10.51], [-1.244, -0.715, 10.518], [-3.807, -0.721, 10.585], [-3.773, 3.665, 10.592], [-5.021, -2.914, 10.592], [-2.523, 1.464, 10.639], [-5.076, 1.354, 11.829], [-1.308, 3.737, 11.824], [-1.15, -0.714, 11.832], [-3.852, -0.744, 11.947], [-3.748, 3.71, 11.959], [-4.978, -2.956, 11.964], [-2.513, 1.461, 12.055], [-2.373, -0.611, 13.38], [-4.479, 2.392, 13.387], [-0.836, 2.647, 13.385], [-1.305, 5.106, 15.154], [-2.574, 1.477, 15.33], [-3.822, -2.142, 15.333], [-0.468, 0.717, 16.967], [-2.964, 3.687, 16.973], [-4.289, 0.043, 16.974], [-4.661, 2.218, 18.734], [-0.895, 2.92, 18.735], [-2.168, -0.69, 18.735], [-2.58, 1.484, 20.478], [-3.841, -2.148, 20.468], [-1.323, 5.118, 20.458], [-0.473, 0.75, 22.198], [-3.012, 3.682, 22.198], [-4.276, 0.028, 22.2], [-4.649, 2.2, 23.972], [-0.941, 2.915, 23.952], [-2.174, -0.654, 23.966]]}}], "notes_on_the_results": {"notes": ["the search could add or remove atoms at the chemical potentials given, as if from a reservoir, and the interface energy includes what that gained; had the two crystals been their only source, with pure elements left over, the same cells would give −4.10 J/m², or less if those elements reacted in turn"]}, "run_times": ["structure search with the learned potential PET-MAD, 2 runs (195 atoms): 1,504 to 1,509 s each on 16 vCPUs (AMD EPYC).", "r²SCAN relaxation in our DFT code, 2 runs (195 atoms): 135 to 141 s each on 16 vCPUs (AMD EPYC).", "r²SCAN single point in our DFT code, 2 runs (195 atoms): 1,235 to 1,571 s each on 16 vCPUs (Intel Xeon)."]}